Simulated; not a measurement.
{"formula": "PaMo5O16", "space_group": "P2", "property": "effective masses", "method": {"name": "r²SCAN+U without spin–orbit coupling or phonons, as the bare bands' conductivity masses, averaged over each edge's carriers at 300 K", "program": "The DFT code and BoltzTraP2 26.3.1"}, "notes": ["A carrier's mass is the harmonic mean over directions.", "The distance to the next band is the least at one k-point, among the states within 0.1 eV of the edge.", "The moments are held in their order, which a real crystal may have lost at 300 K. Another order, even of nearly the same energy, can halve or double a heavy mass.", "These masses can depend strongly on the U, and with the same U two codes differed by a quarter in one of our tests. Real carriers in such a crystal may hop as small polarons, which are left out.", "In reality an actinide's 5f bands are much changed by spin–orbit coupling and by correlation, which are left out, so the figures for any edge that is made of them are only a rough guide.", "The remaining notes are on the crystal's structure and ground state.", "Few compounds of Pa have been made, so a missing competing phase is likelier than usual.", "The gap in r²SCAN+U may be too narrow, but a U on Mo or W can also open a gap in a crystal that is really a metal.", "r²SCAN+U can choose the wrong magnetic order, or give one to a crystal that really has none.", "A U can give moments to a compound with one d electron that really has none, as it does the metal SrVO₃, and VO₂, whose ions really pair."], "caution": "Some of these results are doubtful; see the notes after them.", "values": {"electron_mass_mₑ": 2.7, "electron_masses_by_direction_mₑ": {"along b": 1.4, "at 3° from c": 3.4, "at 3° from the normal to the bc plane": 14}, "electron_density_of_states_mass_mₑ": 3.9, "effective_density_of_conduction_states_at_300_K_per_cm3": 1.9e+20, "distance_to_the_next_conduction_band_of_its_spin_eV": 0.01, "hole_mass_mₑ": 7.3, "hole_masses_by_direction_mₑ": {"at 4° from a": 3.1, "at 4° from the normal to the ab plane": 17, "along b": 34}, "hole_density_of_states_mass_mₑ": 6.7, "effective_density_of_valence_states_at_300_K_per_cm3": 4.4e+20, "distance_to_the_next_valence_band_of_its_spin_eV": 0.12}, "structure": {"cell": {"a": 7.214, "b": 4.153, "c": 9.869, "beta": 91.21}, "sites": [["Pa", "1a", 0, 0.0008, 0], ["Mo", "1c", 0.5, 0.8903, 0], ["Mo", "2e", 0.2557, 0.8992, 0.3226], ["Mo", "2e", 0.2429, 0.1004, 0.6857], ["O", "1a", 0, 0.5008, 0], ["O", "1c", 0.5, 0.4818, 0], ["O", "2e", -0.0073, -0.0004, 0.7529], ["O", "2e", 0.1903, 0.9915, 0.4954], ["O", "2e", 0.2534, 0.4892, 0.3184], ["O", "2e", 0.241, 0.5078, 0.6824], ["O", "2e", 0.2906, 0.9815, 0.1232], ["O", "2e", 0.2868, 1.0005, 0.8784], ["O", "2e", 0.5019, 0.9875, 0.3474]], "relaxed_in": "r²SCAN+U (U = 2.7 eV on Mo)", "starting_structure": "a guess, made by putting other elements into another crystal's structure, and relaxing or resizing it with learned potentials"}, "ground_state": {"method": "r²SCAN+U", "program": "dft", "energy_above_hull_meV_per_atom": 0, "magnetic_order": "antiferromagnetic"}, "notes_on_the_results": {"notes": ["The magnetic cell is twice as large as the crystal's primitive cell. That folds the bands, so the next band can be the same one, brought from another wavevector."], "on_the_method": {"known_error": "We have no test on magnets or on bands as narrow as its holes', whose masses depend strongly on the functional and the U, and whose real carriers often hop as small polarons."}}, "run_times": {"this_property": ["r²SCAN+U single point with band energies, 7 runs (44 atoms, 80 k-points, spin-polarised): from 5.5 min (bands at 33 k-points) to 19 min (bands at 218 k-points) on 16 vCPUs (Intel Xeon), summing to 86 min.", "BoltzTraP2, band interpolation and Boltzmann transport (44 atoms, 30 bands, 314 irreducible k-points): 11 s on 4 vCPUs (AMD EPYC).", "Together these used 23 vCPU-hours."]}}